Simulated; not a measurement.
{"material": "amorphous SiO₂/largely crystalline HfO₂ with an oxide layer of 75% Lu and 25% Gd", "family": "dipole layers between amorphous silica and largely crystalline hafnia", "design": {"dopant": "Lu", "codopant": "Gd", "share": 25}, "added_cations_1e14_per_cm2": {"Gd": 1.81, "Lu": 5.44}, "method": "Learned potentials made this structure. NEP89 quenched the two films, and PET-MAD relaxed them, and then, with every mass set to 25 u, melted the middle of the stack at 5000 K, held it at 3200 K for 4.5 ps, cooled it to 1400 K in 9 ps and then to 100 K, and relaxed it. r²SCAN in VASP at 420 eV (PAW, Γ point, dipole correction) then relaxed it for up to 12 steps, towards 0.12 eV/Å. Atoms tagged 0 stayed where the potentials put them, and those tagged 2 moved as one body. A threshold shift is the vacuum step of a blank, which is the same stack with a layer of HfO₂, less this stack's. The learned potential is poor for open 4f shells, so it melted Y in place of Gd, and only the DFT relaxation tells the two apart. There Gd is trivalent, with its 4f electrons held in the core, so their levels are left out of the gap. Our DFT code has no PAW file of Eu, Gd or Yb with 4f in the core, so VASP calculated these cells. The undoped ones are our DFT code's.", "check_against_measurements": "This method missed its check: for six elements, differences between mean shifts were 0.32 V off, where 0.25 was allowed and predicting no change gives 0.44. That supports a large change's direction, and not its size. The other quantities are unchecked. Measured with Gd alone, in other stacks: about −0.35 V from a cap of unknown dose, though +0.11 V without the gate's silicon overlayer (Caraveo-Frescas et al., Applied Physics Letters, 2012). No measured shift was compared for Lu.", "limits": "There is no silicon channel, gate metal or fixed charge, and the layer was put at the interface by hand. The potentials have no explicit long-range electrostatics. PET-MAD's energies favour large dipoles more than r²SCAN's do, so it probably exaggerates differences between layers. The slab's free faces can set its gap. The melt's height is fixed by an assumed volume for each oxide, which the added thickness mostly repeats.", "note": "This is one small glass. Its step scatters from glass to glass by 0.6 to 1.2 V, depending on the layer, so only the mean of many is a prediction. A state's shares are of its weight inside VASP's PAW spheres, and another division would give other shares.", "zero_of_the_shifts": "The blank only adds HfO₂ to HfO₂, which should shift nothing, yet its vacuum step lies 0.26 ± 0.05 V from that of the stack with no layer, for an unknown cause. So the zero of these shifts is unsure by about that much, and those from the blank were mostly more negative than the measured ones.", "threshold_shift_of_all_cells_V": {"mean": -0.373, "standard_error": 0.072, "cells": 128, "mean_from_the_stack_with_no_layer": -0.108}, "r2SCAN": {"vacuum_step_hafnia_less_silica_eV": -0.977, "slab_gap_eV": 3.95, "highest_filled_state_shares": {"O": 0.91, "Si": 0.01, "Hf": 0.01, "Gd": 0.0, "Lu": 0.07}, "lowest_empty_state_shares": {"O": 0.53, "Si": 0.42, "Hf": 0.0, "Gd": 0.01, "Lu": 0.04}, "threshold_shift_V": -0.663, "largest_force_left_eV_per_angstrom": 0.182, "dopants": {"Gd": {"effective_coordination_number": 6.12, "oxygen_bond_angstrom": 2.299, "share_of_its_oxygens_on_Si": 0.31, "share_of_its_oxygens_on_Hf": 0.77}, "Lu": {"effective_coordination_number": 5.39, "oxygen_bond_angstrom": 2.189, "share_of_its_oxygens_on_Si": 0.38, "share_of_its_oxygens_on_Hf": 0.73}}, "Si_O_Si_bridges": 39, "oxygens_on_one_Si": 17, "O_O_bonds": 0}, "HSE06_on_that_structure": {"slab_gap_eV": 4.997}, "structure_from_the_learned_potentials": {"cell_angstrom": [10.5, 10.5, 29.0], "elements": "O O Si O Si O Si O O O O Si O Si O O Si O O O O O O Si O O O O Si O O O Si Si Si O O Si O O Si O Si O O Si Si O O Si O Si Si O Si Si O O O O O O O O O O O Si O O Si Si O O Hf Hf O O O Hf Hf O O O O Hf Hf O Hf O Hf Hf O O O O O O O Hf Hf O O O O O O O O O Hf Hf O O O Hf Hf O O Hf O Hf O O O O Hf O Hf Hf O Hf Hf O O O O O Hf O Hf O O O Gd Lu Lu O Gd Lu O O Lu O O O O O O O O Lu O Lu", "tags": "00001100111011010101000000110000100001011011001110101111010001100100101011122122111212212221211121221111211112211212122221222111222112221212122111111111111111111111", "positions_angstrom": [[2.664, 7.051, 7.488], [5.564, 3.476, 7.96], [6.219, 0.589, 6.99], [2.446, 10.055, 8.9], [5.702, 4.13, 11.463], [9.665, 0.113, 9.245], [6.163, 3.412, 6.459], [1.375, 8.033, 5.455], [3.624, 5.672, 15.017], [6.655, 6.636, 9.914], [1.712, 5.183, 16.948], [8.824, 4.387, 7.277], [5.241, 5.698, 11.788], [3.245, 1.433, 13.365], [7.292, 1.156, 8.102], [1.01, 5.845, 14.498], [5.41, 6.345, 5.966], [4.074, 7.126, 9.838], [6.736, 7.254, 5.656], [0.453, 8.826, 10.477], [0.376, 8.959, 7.707], [8.032, 5.595, 7.957], [9.531, 3.603, 8.517], [0.558, 3.048, 8.539], [3.46, 4.846, 8.538], [6.916, 9.828, 6.255], [7.243, 3.915, 11.147], [7.308, 0.347, 10.665], [0.179, 8.973, 6.108], [4.008, 6.889, 5.272], [3.392, 2.081, 8.56], [5.607, 4.732, 5.642], [0.218, 5.506, 13.112], [7.649, 8.38, 6.447], [3.836, 6.4, 8.415], [9.908, 4.815, 6.137], [5.872, 1.86, 5.993], [8.43, 8.747, 16.538], [5.21, 6.528, 7.564], [7.59, 6.984, 19.697], [0.84, 2.798, 11.718], [7.77, 8.082, 8.057], [5.38, 7.013, 10.82], [0.983, 4.297, 12.349], [9.162, 8.438, 5.81], [3.307, 0.58, 7.937], [7.956, 6.793, 9.026], [8.288, 7.502, 15.522], [2.23, 2.113, 17.647], [0.934, 4.253, 6.031], [1.974, 1.869, 12.444], [4.21, 3.451, 8.823], [8.126, 0.511, 9.364], [4.408, 0.931, 12.406], [0.691, 9.68, 9.119], [9.845, 7.777, 11.245], [0.987, 2.714, 5.41], [4.66, 3.492, 10.389], [1.383, 4.032, 7.56], [1.86, 5.415, 5.398], [4.829, 0.07, 7.686], [1.08, 2.908, 10.065], [9.881, 2.238, 12.011], [2.594, 0.757, 6.482], [7.766, 3.491, 6.478], [8.634, 8.242, 12.203], [0.278, 0.039, 5.602], [2.464, 6.873, 5.868], [9.266, 6.958, 9.935], [0.528, 1.597, 7.791], [2.173, 6.016, 15.616], [1.073, 1.298, 6.261], [5.583, 3.036, 16.153], [7.578, 3.456, 19.665], [8.693, 5.232, 19.529], [2.461, 8.736, 23.308], [0.991, 8.739, 21.914], [10.058, 10.431, 19.934], [8.962, 8.747, 21.707], [2.463, 1.734, 23.307], [8.766, 8.691, 19.574], [7.271, 1.648, 17.873], [7.15, 1.173, 13.729], [1.316, 10.487, 23.728], [9.206, 5.114, 13.602], [2.462, 5.232, 23.305], [10.379, 3.485, 22.192], [4.73, 1.763, 18.182], [7.716, 5.238, 23.292], [3.76, 6.985, 23.678], [5.125, 6.986, 22.202], [3.415, 1.939, 19.676], [3.759, 10.485, 23.683], [10.053, 3.549, 20.015], [2.324, 3.645, 19.711], [4.813, 6.932, 20.061], [8.962, 1.736, 21.71], [4.825, 10.486, 20.021], [0.994, 5.235, 21.909], [5.123, 10.486, 22.204], [5.008, 4.29, 14.682], [1.366, 8.815, 18.569], [2.212, 0.38, 19.801], [2.252, 6.59, 19.294], [3.708, 8.74, 21.722], [5.714, 8.81, 14.331], [10.119, 7.014, 19.94], [4.924, 3.479, 20.073], [10.124, 1.726, 18.041], [6.237, 8.737, 21.908], [5.126, 3.485, 22.201], [7.296, 1.372, 15.672], [7.308, 5.12, 17.737], [6.24, 1.734, 21.915], [9.668, 8.439, 17.595], [10.381, 6.986, 22.19], [5.953, 10.431, 18.348], [9.012, 6.99, 23.66], [6.569, 10.484, 23.726], [7.714, 8.738, 23.293], [8.965, 5.238, 21.707], [3.612, 5.228, 19.664], [1.315, 3.486, 23.728], [9.011, 10.489, 23.67], [3.712, 1.733, 21.721], [2.764, 10.331, 16.996], [1.102, 0.251, 18.207], [6.569, 5.56, 14.713], [7.717, 1.735, 23.298], [10.377, 10.489, 22.195], [3.76, 3.482, 23.677], [3.696, 1.519, 16.282], [8.736, 1.668, 19.518], [6.24, 5.238, 21.907], [6.57, 3.49, 23.723], [1.318, 6.984, 23.723], [8.292, 3.077, 15.346], [9.01, 3.488, 23.663], [0.815, 7.0, 18.001], [3.711, 5.232, 21.721], [6.087, 3.474, 18.261], [0.993, 1.737, 21.913], [6.571, 6.988, 23.721], [7.547, 10.401, 19.686], [3.289, 8.734, 19.561], [6.079, 10.29, 12.458], [7.071, 7.427, 13.583], [5.439, 0.321, 16.253], [8.169, 3.059, 12.917], [8.418, 5.18, 15.777], [3.507, 2.671, 14.509], [0.293, 6.783, 12.118], [0.776, 3.612, 18.209], [2.156, 7.535, 16.231], [5.706, 8.245, 11.762], [7.271, 8.758, 17.741], [3.103, 0.29, 14.569], [9.866, 5.372, 17.846], [8.468, 10.239, 15.946], [5.55, 3.5, 12.966], [4.747, 5.088, 18.027], [3.995, 9.012, 15.691], [4.755, 8.675, 17.833], [6.012, 6.913, 18.263]]}, "structure_after_r2SCAN": {"cell_angstrom": [10.5, 10.5, 29.0], "elements": "O O Si O Si O Si O O O O Si O Si O O Si O O O O O O Si O O O O Si O O O Si Si Si O O Si O O Si O Si O O Si Si O O Si O Si Si O Si Si O O O O O O O O O O O Si O O Si Si O O Hf Hf O O O Hf Hf O O O O Hf Hf O Hf O Hf Hf O O O O O O O Hf Hf O O O O O O O O O Hf Hf O O O Hf Hf O O Hf O Hf O O O O Hf O Hf Hf O Hf Hf O O O O O Hf O Hf O O O Gd Lu Lu O Gd Lu O O Lu O O O O O O O O Lu O Lu", "tags": "00001100111011010101000000110000100001011011001110101111010001100100101011122122111212212221211121221111211112211212122221222111222112221212122111111111111111111111", "positions_angstrom": [[2.664, 7.051, 7.488], [5.564, 3.476, 7.96], [6.219, 0.589, 6.99], [2.446, 10.055, 8.9], [5.827, 4.151, 11.302], [9.719, 0.124, 9.22], [6.163, 3.412, 6.459], [1.375, 8.033, 5.455], [3.725, 5.645, 14.549], [6.689, 6.625, 9.882], [2.053, 5.244, 16.702], [8.824, 4.387, 7.277], [5.335, 5.694, 11.746], [3.427, 1.416, 13.119], [7.292, 1.156, 8.102], [1.024, 5.85, 14.4], [5.41, 6.345, 5.966], [4.084, 7.124, 9.834], [6.736, 7.254, 5.656], [0.52, 8.837, 10.442], [0.376, 8.959, 7.707], [8.032, 5.595, 7.957], [9.531, 3.603, 8.517], [0.558, 3.048, 8.539], [3.46, 4.846, 8.538], [6.916, 9.828, 6.255], [7.335, 3.98, 10.846], [7.394, 0.341, 10.63], [0.179, 8.973, 6.108], [4.008, 6.889, 5.272], [3.392, 2.081, 8.56], [5.607, 4.732, 5.642], [0.35, 5.491, 12.95], [7.649, 8.38, 6.447], [3.836, 6.4, 8.415], [9.908, 4.815, 6.137], [5.872, 1.86, 5.993], [8.665, 8.766, 16.161], [5.21, 6.528, 7.564], [7.873, 7.027, 19.278], [0.961, 2.742, 11.627], [7.77, 8.082, 8.057], [5.415, 7.018, 10.771], [1.123, 4.217, 12.316], [9.162, 8.438, 5.81], [3.307, 0.58, 7.937], [7.995, 6.794, 9.011], [8.459, 7.489, 15.198], [2.463, 2.148, 17.212], [0.934, 4.253, 6.031], [2.095, 1.776, 12.274], [4.21, 3.451, 8.823], [8.188, 0.526, 9.322], [4.592, 0.956, 12.148], [0.732, 9.693, 9.095], [9.963, 7.752, 11.154], [0.987, 2.714, 5.41], [4.67, 3.509, 10.374], [1.383, 4.032, 7.56], [1.86, 5.415, 5.398], [4.829, 0.07, 7.686], [1.186, 2.94, 10.003], [10.003, 2.151, 11.831], [2.594, 0.757, 6.482], [7.766, 3.491, 6.478], [8.747, 8.197, 12.105], [0.278, 0.039, 5.602], [2.464, 6.873, 5.868], [9.345, 6.94, 9.859], [0.528, 1.597, 7.791], [2.377, 6.046, 15.313], [1.073, 1.298, 6.261], [5.801, 3.044, 15.819], [7.83, 3.489, 19.268], [8.94, 5.255, 19.107], [2.717, 8.791, 22.847], [1.246, 8.794, 21.453], [10.307, 10.486, 19.486], [9.217, 8.802, 21.246], [2.719, 1.789, 22.846], [9.005, 8.74, 19.152], [7.51, 1.683, 17.523], [7.32, 1.198, 13.469], [1.571, 10.542, 23.268], [9.301, 5.152, 13.328], [2.718, 5.287, 22.844], [10.634, 3.54, 21.731], [4.987, 1.814, 17.817], [7.971, 5.293, 22.831], [4.016, 7.04, 23.217], [5.381, 7.042, 21.741], [3.64, 2.005, 19.26], [4.014, 10.54, 23.222], [10.312, 3.608, 19.573], [2.575, 3.707, 19.256], [5.089, 6.95, 19.619], [9.218, 1.792, 21.249], [5.076, 10.544, 19.601], [1.249, 5.29, 21.448], [5.378, 10.541, 21.744], [5.187, 4.321, 14.41], [1.545, 8.882, 18.125], [2.427, 0.466, 19.404], [2.51, 6.694, 18.934], [3.963, 8.795, 21.261], [5.923, 8.801, 14.146], [10.387, 7.045, 19.508], [5.16, 3.557, 19.634], [10.362, 1.781, 17.618], [6.493, 8.793, 21.448], [5.382, 3.541, 21.741], [7.565, 1.393, 15.378], [7.56, 5.151, 17.39], [6.495, 1.79, 21.454], [9.89, 8.402, 17.198], [10.636, 7.042, 21.73], [6.215, 10.469, 17.966], [9.268, 7.045, 23.199], [6.825, 10.54, 23.266], [7.97, 8.793, 22.833], [9.221, 5.294, 21.246], [3.848, 5.299, 19.207], [1.571, 3.542, 23.268], [9.266, 10.544, 23.209], [3.967, 1.788, 21.26], [3.141, 10.344, 16.786], [1.341, 0.316, 17.817], [6.749, 5.544, 14.517], [7.972, 1.79, 22.837], [10.633, 10.544, 21.734], [4.015, 3.537, 23.217], [3.984, 1.539, 15.961], [8.983, 1.711, 19.094], [6.495, 5.293, 21.447], [6.826, 3.545, 23.262], [1.573, 7.039, 23.262], [8.528, 3.11, 15.07], [9.266, 3.543, 23.202], [1.033, 7.042, 17.678], [3.967, 5.288, 21.26], [6.325, 3.519, 17.88], [1.249, 1.793, 21.452], [6.827, 7.044, 23.26], [7.805, 10.441, 19.292], [3.52, 8.815, 19.088], [6.214, 10.267, 12.352], [7.192, 7.367, 13.381], [5.732, 0.361, 15.917], [8.293, 3.103, 12.658], [8.673, 5.194, 15.494], [3.707, 2.677, 14.216], [0.472, 6.745, 11.942], [1.022, 3.637, 17.786], [2.445, 7.579, 15.867], [5.784, 8.268, 11.655], [7.531, 8.82, 17.381], [3.342, 0.275, 14.324], [10.11, 5.385, 17.408], [8.741, 10.253, 15.568], [5.819, 3.466, 12.78], [5.005, 5.144, 17.577], [4.201, 9.017, 15.418], [5.061, 8.67, 17.428], [6.295, 6.938, 17.868]]}, "run_times": ["melt and quench of 2 cells with the learned potential PET-MAD, 64 runs (164 atoms): 4,223 to 5,994 s each on 4 vCPUs (AMD EPYC).", "r²SCAN relaxation in VASP, 128 runs (164 atoms): 2,207 to 19,687 s each on 16 vCPUs (AMD EPYC, Intel Xeon).", "HSE06 single point in VASP, 4 runs (164 atoms): 1,446 to 2,193 s each on 16 vCPUs (AMD EPYC)."]}